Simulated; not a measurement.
{"formula": "BaLaAuTe3", "space_group": "Cmcm", "property": "Seebeck coefficient against doping and temperature", "of": {"carriers": "electrons"}, "method": {"name": "Boltzmann equation at a constant relaxation time, on r²SCAN's bands with spin–orbit coupling and without rVV10", "program": "The DFT code and BoltzTraP2 26.3.1", "known_error": "In our tests on 18 doped crystals with gaps under 1 eV in r²SCAN, it missed 76 measured coefficients by 24 μV/K in the median, and nine in ten by under 100. Our checks add no k-points between the lines that a note describes, so a value can occasionally be off by several times what they show, above all where many bands cross near an edge, as in a supercell."}, "notes": ["Each mass is that of one parabolic band with as many electrons and the same conductivity or Seebeck coefficient. Those are of the electrons alone, and count the undoped crystal's own among them.", "The values without an axis are for grains of all orientations side by side.", "While one sign of carrier conducts, the coefficient depends on how the relaxation time changes with energy, and not on its length. The second set of values has scattering in proportion to the density of states, which in doped crystals missed measurements by more, nearly always falling short, and sometimes had the wrong sign.", "The highest power factor is sought among the dopings of 10¹⁷ to 10²¹ per cm³ that give the coefficient the carriers' own sign, and leave the Fermi level within 0.5 eV of the gap.", "Doping only moves the Fermi level in the static crystal's bands, which is crude at 10²¹ per cm³. Phonon drag and polarons are left out, and whether the crystal can be so doped or so heated isn't calculated.", "The remaining notes are on the crystal's structure and ground state.", "Without spin–orbit coupling, a narrow gap in r²SCAN+rVV10 of a compound of Sb, Te, Hg or Tl can be too wide as well as too narrow.", "With spin–orbit coupling a gap in r²SCAN+rVV10 is usually too narrow, so it needn't be nearer the real one than the gap without."], "caution": "Some of these results are doubtful; see the notes after them.", "values": {"net_doping_per_cm3": [1e+18, 1e+19, 1e+20, 1e+21], "seebeck_coefficient_microvolt_per_K": {"300 K": [-498, -301, -123, -28], "600 K": [-584, -387, -197, -55], "900 K": [-583, -436, -243, -78]}, "seebeck_coefficient_with_scattering_by_density_of_states_microvolt_per_K": {"300 K": [-464, -268, -91, -13], "600 K": [-540, -343, -154, -27], "900 K": [-499, -388, -196, -42]}, "seebeck_coefficient_by_axis_microvolt_per_K": {"a": {"300 K": [-498, -302, -124, -33], "600 K": [-587, -390, -200, -63], "900 K": [-600, -442, -250, -88]}, "b": {"300 K": [-513, -317, -139, -12], "600 K": [-596, -398, -204, -32], "900 K": [-575, -435, -238, -52]}, "c": {"300 K": [-484, -287, -107, -25], "600 K": [-564, -367, -179, -45], "900 K": [-535, -417, -225, -65]}}, "conductivity_over_relaxation_time_1e18_per_ohm_m_s": {"300 K": [0.035, 0.35, 3.5, 29], "600 K": [0.034, 0.34, 3.4, 28], "900 K": [0.035, 0.33, 3.2, 27]}, "conductivity_over_relaxation_time_by_axis_1e18_per_ohm_m_s": {"a": {"300 K": [0.063, 0.63, 6.2, 57], "600 K": [0.062, 0.62, 6.1, 56], "900 K": [0.063, 0.6, 5.9, 54]}, "b": {"300 K": [0.019, 0.19, 2.1, 17], "600 K": [0.021, 0.21, 2.2, 16], "900 K": [0.022, 0.2, 2.0, 15]}, "c": {"300 K": [0.025, 0.24, 2.2, 14], "600 K": [0.021, 0.21, 1.9, 13], "900 K": [0.02, 0.18, 1.7, 12]}}, "undoped_seebeck_coefficient_microvolt_per_K": {"600 K": 121, "900 K": 37}, "undoped_seebeck_coefficient_with_scattering_by_density_of_states_microvolt_per_K": {"600 K": 471, "900 K": 224}, "undoped_seebeck_coefficient_by_axis_microvolt_per_K": {"a": {"600 K": 30, "900 K": -74}, "b": {"600 K": 170, "900 K": 94}, "c": {"600 K": 286, "900 K": 228}}, "undoped_conductivity_over_relaxation_time_1e18_per_ohm_m_s": {"600 K": 0.00028, "900 K": 0.012}, "undoped_conductivity_over_relaxation_time_by_axis_1e18_per_ohm_m_s": {"a": {"600 K": 0.00046, "900 K": 0.02}, "b": {"600 K": 0.00018, "900 K": 0.0083}, "c": {"600 K": 0.0002, "900 K": 0.0091}}, "undoped_carriers_of_each_sign_per_cm3": {"600 K": 3500000000000000.0, "900 K": 1.7e+17}, "fermi_level_above_the_conduction_band_bottom_eV": {"300 K": [-0.09, -0.03, 0.06, 0.32], "600 K": [-0.23, -0.11, 0.03, 0.32], "900 K": [-0.39, -0.21, -0.01, 0.3]}, "conductivity_mass_in_electron_masses": {"300 K": [0.8, 0.8, 0.81, 0.96], "600 K": [0.82, 0.82, 0.83, 1.0], "900 K": [0.86, 0.86, 0.87, 1.0]}, "seebeck_mass_in_electron_masses": {"300 K": [1.0, 1.0, 1.0, 0.93], "600 K": [1.0, 1.0, 1.0, 0.92], "900 K": [1.0, 1.0, 0.99, 0.9]}, "highest_power_factor_over_relaxation_time_1e10_W_per_m_K2_s": {"300 K": 5.3, "600 K": 14, "900 K": 23}, "doping_at_that_power_factor_per_cm3": {"300 K": 9e+19, "600 K": 2e+20, "900 K": 3e+20}, "seebeck_coefficient_at_that_power_factor_microvolt_per_K": {"300 K": -131, "600 K": -141, "900 K": -156}, "gap_of_these_bands_eV": 0.99}, "structure": {"cell": {"a": 4.558, "b": 15.025, "c": 11.762}, "sites": [["Ba", "4c", 0, 0.2461, 0.25], ["La", "4a", 0, 0, 0], ["Au", "4c", 0, 0.5333, 0.25], ["Te", "4c", 0, 0.92, 0.25], ["Te", "8f", 0, 0.3553, 0.5614]], "relaxed_in": "r²SCAN+rVV10", "starting_structure": "a calculated one from the Alexandria database"}, "ground_state": {"method": "r²SCAN+rVV10", "program": "dft", "energy_above_hull_meV_per_atom": 0, "magnetic_order": "none"}, "notes_on_the_results": {"notes": ["The undoped crystal's own electrons and holes change the coefficient by 10 μV/K or more up to 10¹⁸ per cm³ at 900 K, and the second set's often at heavier doping and lower temperature too. Those values hang on the gap, and on giving electrons and holes the same relaxation time. r²SCAN usually makes a gap too narrow. HSE06 gives these bands a gap of 1.17 eV.", "The bands have a gap of 0.99 eV, against a gap of 1.15 eV without spin–orbit coupling. r²SCAN puts empty f bands too low and filled ones too high, so these results would be unreliable if the narrow f bands of La lay near a band edge, which this calculation doesn't tell.", "Within 0.3 eV of their bottom, the conduction bands have minima at the zone-boundary point k = (0, 1, 0) (one valley) and at the zone-boundary point k = (0, 1, 0.5) (one valley, 0.12 eV higher). Here k is in the reciprocal axes of the conventional cell. Valleys with a barrier of under 15 meV between them count as one. Where two bands cross, the interpolation can make the crossing look like a valley.", "The sums count the calculated bands' states within 1.2 eV of the band edges, with BoltzTraP2's limit on the Fermi function's argument (fd._FD_XMAX) set to 60. For the second set, our script finds the mean squared velocity at each energy in bins of 0.005 meV, on up to eight randomly shifted k-meshes.", "BoltzTraP2 interpolated the bands from 532 k-points that symmetry leaves distinct, and misses further points near the edges by about 1 meV. The crystal's lattice planes lie up to 11.8 Å apart, so each k-point near a band edge was put on a line of 16 across the zone, at right angles to those planes. As a check, the sums were repeated with lines of half as many, and with a Fourier series that is smoother from one line to the next, each time with other random shifts. That changes the given tables of Seebeck coefficients and conductivities by 2% or less, with a coefficient's size taken as at least 86 μV/K and at most 500.", "The undoped values hang on the gap, and the coefficient above all on the assumption that electrons and holes have the same relaxation time. At 600 K they hold only for a perfect crystal, since a real one's defects can outnumber so few carriers. At 300 K so few carriers cross the gap that they aren't given."]}, "run_times": {"this_property": ["r²SCAN single point, 2 runs (12 atoms): 12 s (24 k-points) and 24 s (96 k-points) on 4 vCPUs (AMD EPYC).", "r²SCAN single point with band energies (12 atoms, 24 k-points, bands at 49 k-points): 12 s on 16 vCPUs (AMD EPYC).", "r²SCAN single point with band energies, 2 runs (12 atoms, 24 k-points): 14 s (bands at 7 k-points) and 20 s (bands at 15 k-points) on 4 vCPUs (AMD EPYC).", "r²SCAN+SOC single point with band energies, 4 runs (12 atoms, 24 k-points): from 11 s (bands at 4 k-points) to 2.1 min (bands at 72 k-points) on 16 vCPUs, summing to 3.4 min.", "r²SCAN+SOC single point with band energies, 2 runs (12 atoms, 24 k-points): 2.4 min (bands at 189 k-points) and 2.5 min (bands at 188 k-points) on 16 vCPUs (Intel Xeon).", "BoltzTraP2, band interpolation and Boltzmann transport, 3 runs (12 atoms, 12 bands): from 24 s to 31 s (both of those: 532 irreducible k-points) on 4 vCPUs (Intel Xeon), summing to 80 s.", "BoltzTraP2, band interpolation and search for valleys (12 atoms, 12 bands, 161 irreducible k-points): 5 s on 4 vCPUs (AMD EPYC).", "Together these used 2.5 vCPU-hours."]}}